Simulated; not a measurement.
{"formula": "BiTaO4", "space_group": "Pnna", "property": "point defect", "of": {"defect": "Bi vacancy"}, "method": {"name": "r²SCAN supercell at one k-point, searched from several starting structures in PBEsol, corrected for its size, and set against HSE06's band edges", "program": "VASP 6.6.1, with our DFT code for the band edges and the permittivity, and pydefect 0.10.1 for the correction", "known_error": "This sort of defect wasn't checked systematically, but donors' levels deeper than 0.1 eV were 0.4 eV from measured ones on average, and anion vacancies' 0.6 eV; formation energies were 0.5 eV off for Schottky and Frenkel pairs, nearly all in halides, and a like calculation of neutral oxygen vacancies was 0.8 eV off."}, "notes": ["Charges from +3 to −3 were calculated, in a supercell of 96 atoms whose images lie 11.3 Å apart. There, at one mean-value k-point, away from Γ, VASP relaxed 47 defect structures with PBEsol, and then, with r²SCAN, the best at each charge that the defect held. A relaxation stops, often at its first step in the second functional, once it is predicted to gain under 4 meV more in the first or 8 meV in the second, and that gain is counted. One that runs out of steps may have up to 50 meV left. The size correction (after Kumagai and Oba) uses a static permittivity of 30 to 112 by axis.", "At a charge of −1 or above, the vacancy's holes can bond the anions around it in many ways. So further starting structures brought those anions together, or moved one towards the empty site. The most promising new structures, if any, were also relaxed in r²SCAN, and count where it finds them clearly lower. A still lower one isn't ruled out.", "The remaining notes are on the crystal's structure and ground state.", "With spin–orbit coupling a gap in r²SCAN is usually too narrow, so it needn't be nearer the real one than the gap without."], "structure": {"cell": {"a": 5.66, "b": 11.801, "c": 4.985}, "sites": [["Bi", "4c", 0.25, 0, 0.2209], ["Ta", "4d", 0.6361, 0.25, 0.25], ["O", "8e", 0.0849, 0.0977, 0.9123], ["O", "8e", 0.1435, 0.6959, 0.0058]], "relaxed_in": "r²SCAN", "starting_structure": "a measured one from the Crystallography Open Database"}, "values": {"host_band_gap_eV": 4.45, "stable_charges": [3, 2, 1, -3], "transition_levels": [{"charges": "+3/+2", "above_valence_band_eV": 0.41, "below_conduction_band_eV": 4.05}, {"charges": "+2/+1", "above_valence_band_eV": 0.93, "below_conduction_band_eV": 3.53}, {"charges": "+1/-3", "above_valence_band_eV": 1.18, "below_conduction_band_eV": 3.27}], "formation_energy_with_fermi_level_at_valence_band_top_eV": {"+3": 2.29, "+2": 2.7, "+1": 3.62, "0": 4.94, "-1": 6.5, "-3": 8.34}, "formation_energy_with_fermi_level_in_mid_gap_eV": 1.66, "growth_for_these_energies": {"favours_the_defect": "most", "chemical_potentials_from_elements_at_0_K_eV": {"Bi": -2.05}, "in_equilibrium_with": ["O₂ gas at 1000 K and 1 bar", "solid BiTa₇O₁₉ from the Materials Project"]}, "opposite_growth": {"chemical_potentials_from_elements_at_0_K_eV": {"Bi": 0.0}, "in_equilibrium_with": ["elemental Bi"], "adds_to_formation_energy_eV": 2.05}, "unpaired_electrons": {"+3": 0, "+2": 1, "+1": 2, "-3": 0}, "capture_of_a_carrier": {"charge_before": 1, "captures": "electron", "zero_phonon_line_eV": 3.13, "relaxation_energy_eV": 1.68, "mean_phonon_energy_meV": 89, "huang_rhys_factor": null, "classical_barrier_to_nonradiative_capture_eV": 0.32, "emission_peak_if_radiative_eV": 1.46, "emission_width_at_300_K_eV": 0.94}}, "ground_state": {"method": "r²SCAN", "program": "our DFT code", "energy_above_hull_meV_per_atom": 0, "magnetic_order": "none"}, "notes_on_the_results": {"notes": ["Aligned by the mean electrostatic potential, HSE06's valence-band top lies 0.67 eV below r²SCAN's, and its conduction-band bottom 0.28 eV above r²SCAN's, whose gap is 3.50 eV with the supercell's settings. These values leave out spin–orbit coupling, which narrows the ground state's gap by 0.27 eV. Unless it is said below, a deep level stays put while those edges move, so its depth changes by that edge's shift.", "The level (+1/−3) takes more than one electron at once (negative U), and there the charge 0 lies 0.14 eV higher, −1 lies 0.51 eV higher and −2 lies 0.49 eV higher with its hole self-trapped (and its self-interaction taken out).", "At a charge of −3, its 4 nearest O (at first 2.14 to 2.32 Å away) move about 0.1 Å outwards. At a charge of +1, with two unpaired electrons and 89% of the atoms' spin on two O, one O atom nearby moves 1.5 Å, and then has 1 O at 1.23 Å. At a charge of +2, with one unpaired electron and 91% of the atoms' spin on three O, one O atom nearby moves 1.7 Å, and then has 2 O at 1.37 Å. At a charge of +3, one O atom nearby moves 2.3 Å, into the empty site, and then has 2 O at 1.36 to 1.46 Å, while one other O atom moves 1.6 Å towards the site, and 4 atoms have between them formed 3 O–O bonds of 1.36 to 1.56 Å.", "At a charge of −1 it or the atoms near it can rearrange, but the best such structure that was found misses being stable by 0.51 eV where it comes nearest: one O atom nearby moves 1.0 Å, and then has 1 O at 1.47 Å, while one other O atom moves 0.6 Å.", "At a charge of +1 the defect can capture an electron from the conduction-band bottom, which frees 3.13 eV. The atoms then move, by 8.7 amu^½ Å in mass-weighted distance, and give 1.68 eV to phonons, so the emission peaks at 1.46 eV. Of that relaxation, 0.30 eV is the correction for the cell's size, mostly for the ions' polarisation beyond it. The motion and its forces are only those within the cell. By the forces that set off that motion, the phonons' mean energy is 89 meV, and so the Huang–Rhys factor is 19. That makes the band 0.91 eV wide at half its height in the cold, and 0.94 eV at 300 K. The two states' parabolas cross 0.32 eV up, which is the classical barrier to capture without light. Any error in HSE06's gap passes into these energies. This capture is at the level (+1/0), 1.32 eV above the valence-band top and 3.13 eV below the conduction-band bottom. That isn't among the levels above, since the state at a charge of 0 misses being stable by 0.14 eV where it comes nearest. In that state, with one unpaired electron and 90% of the atoms' spin on two O, one O atom nearby moves 1.4 Å, and then has 1 O at 1.35 Å. Stiff modes rule the phonons' mean energy, and far softer ones the atoms' motion, so that Huang–Rhys factor can't be trusted. The electron is taken from its band's edge, though by this method it first traps itself in this crystal, by 0.37 eV, which would lower the zero-phonon line by as much. In our tests in GaN, this method's emission peaks were 0.15 to 0.9 eV too low.", "With the Fermi level at the valence-band top, the formation energy is 7.65 eV at a charge of −2. By these runs that charge is never stable.", "O₂ is taken as no richer than at 1000 K and 1 bar, and all else is at 0 K. With the Fermi level less than 1.67 eV below the conduction-band bottom its energy is below zero, so it would form until it had pushed the Fermi level back.", "The level (+3/+2) lies inside r²SCAN's own valence band, and would leave the gap if it moved with that edge to HSE06's. By this method, the last hole at a charge of +3 is bound hardly more deeply, if at all, than one that traps itself in the perfect crystal, which gains 0.42 eV with its self-interaction avoided. So it may belong or pass to the host, and that charge may not be stable. Each charge's spin was chosen at a k-point that splits degenerate levels, and in PBEsol unless another came close there, so a higher one may be the true one. Only the nearest neighbours are listed, so longer bonds may be left out. In such a compound of Bi and Ta, HSE06's gap may be too wide as well as too narrow, and the levels' depths err with it. The edges' error also passes into the formation energies of charged states, and of those with a shallow or localised carrier.", "The remaining notes are on the crystal's structure and ground state.", "Without spin–orbit coupling, a wide gap in r²SCAN of an oxide of Bi is typically within about 10% of the measured edge of absorption."]}, "run_times": {"this_property": ["Our DFT code, r²SCAN single point (24 atoms, 24 k-points): 12 s on 4 vCPUs (AMD EPYC).", "Our DFT code, HSE06 single point with band energies (24 atoms, 18 k-points, bands at 3 k-points): 68 s on 16 vCPUs (AMD EPYC).", "Our DFT code, r²SCAN single point with band energies (24 atoms, 64 k-points, bands at 4 k-points): 22 s on 4 vCPUs (AMD EPYC).", "Our DFT code, r²SCAN DFPT Γ-point phonons, permittivity and Born charges with their ground state (24 atoms, 24 k-points, further k-points of its own for the field's response): 68 s on 16 vCPUs (AMD EPYC).", "Our DFT code, r²SCAN DFPT Γ-point phonons with their ground state (24 atoms, 120 k-points): 2.3 min on 16 vCPUs (AMD EPYC).", "pydefect, finite-size charge corrections, 60 runs: 2 to 4 s each on 4 vCPUs, summing to 3.1 min.", "Its runs, timed or not, include those on the perfect crystal, and any on an element, but not those behind its hull of competing phases."]}}